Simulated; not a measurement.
{"step": "CC(CF3)O* → CF3CO* + C*", "face": "Ir(111)", "about": "Part of a network of reactions for the thermal atomic layer deposition of Ir on itself. The slab was cut from the crystal at rev-vdW-DF2's lattice (a = 3.859 Å), and is 11.1 Å thick, with its lowest 67% of atoms held. In rev-vdW-DF2's tests of this slab with Cl, CO and an adatom, a finer k-mesh than the energies' moved an energy of adsorption by up to 0.02 eV (1.0%), a wider cell (where the site was the same) by 0.05 eV (2.3%), and more held layers by 0.06 eV (2.9%), where the percentages are of those energies' mean size.", "method": "Plane-wave PAW DFT in our DFT code. rev-vdW-DF2 made the structures and vibrations, from starts that learned potentials proposed, and r²SCAN+rVV10, optB88-vdW and RPBE are single points on those structures. optB88-vdW is close kin to rev-vdW-DF2, so their agreement shows little, and RPBE has no dispersion, so it binds large fragments too weakly. A star marks what is adsorbed. Each fragment is alone in its cell on a clean face, where a film that grows is crowded and rough. Energies are electronic, with no zero-point energy unless they say so. The slab is Ir96, with its lowest 64 atoms held, in a cell of 1.03 nm² by 27.5 Å, with a dipole correction. Its k-mesh is 2×2 shifted for structures and 3×3 shifted for energies, which are extrapolated from a Gaussian smearing of 0.2 eV. Each energy had a search for lower electronic states. rev-vdW-DF2's also tested for a magnet, and the other methods have spin only where it found one. Wavenumbers are with the slab held still, so by the reduced mass the stretch of a bond to one of its atoms is too low, by up to about half where that atom is much the lighter. Reactants and products are each at their lowest found, and apart, from runs that aren't among those timed here. Atoms count as bonded within 1.22 times the sum of their covalent radii plus 0.1 Å, and hollows of different stacking aren't told apart.", "search": "The learned potential PET-MAD began 18 scans and 40 guesses with the bonds half made, and refined the lowest, which it also tried at 24 other places. Another learned potential climbed from 32 copies of the lowest tops. DFT tried 2 of the lowest paths, and a lower one may exist. Moves between sites and conformers are taken to be faster than the step. One calculator jumped between all these structures, which is the likely cause of any warning on its trajectory's energy.", "known_errors": ["Against 15 barriers of small molecules on Ru, Rh, Ir and NiAl, derived from measurements (three are those of functionals that match molecular beams, one of them RPBE), the mean absolute error was 0.41 eV (46% of the mean size) in rev-vdW-DF2, 0.50 (55%) in r²SCAN+rVV10, 0.35 (39%) in optB88-vdW and 0.16 (18%) in RPBE. On average rev-vdW-DF2 put the 7 from the gas 0.56 eV (77%) too low, the 5 splittings on the surface 0.29 eV (31%) too low and the 3 recombinations 0.28 eV (22%) too high. In rev-vdW-DF2, 29 differences between them of over 0.2 eV (0.87 on average) were 58% off, and 86% had the right sign. So rev-vdW-DF2 missed our pass mark (0.2 eV and 25%, with differences under 50% off and 85% right in sign). RPBE met it. Trends between faces are barely tested. No measured case had a halogen, a precursor or a large ligand, or was on Mo or a silicide.", "A random 162 steps were searched again on PET-MAD alone, about three times as hard and from another seed. In rev-vdW-DF2 its top was over 0.1 eV lower (about 14% of a typical barrier) in 24, and that much higher in 11. Only 10 of the lower ones were converged saddles that lead to the products, and those were at most 0.5 eV lower.", "As a test of the program alone, VASP made r²SCAN+rVV10 single points on the same structures for 1099 steps of smaller fragments without spin. Its barriers differed from our DFT code's by a mean 0.004 eV (0.6% of their mean size), and by at most 0.03."], "outcome": "The top is a saddle that was converged on DFT's forces, with a negative curvature along its mode. DFT relaxations from its two sides gave the structures before and after it. Those could stop at 0.05 eV/Å, so either may be a shelf and no true minimum.", "top_above_the_reactants_eV": {"rev-vdW-DF2": 0.64, "r²SCAN+rVV10": 0.62, "optB88-vdW": 0.65, "RPBE": 0.63, "range": "0.03 eV, 5% of their mean size (0.03 eV without RPBE)"}, "reaction_energy_eV": {"rev-vdW-DF2": -0.12, "r²SCAN+rVV10": -0.22, "optB88-vdW": -0.13, "RPBE": -0.18, "range": "0.10 eV, 62% of their mean size (0.10 eV without RPBE)", "signs": "agree"}, "rates": {"about": "By transition-state theory, at kT/h over the highest in free energy of the top and the two sides, with no tunnelling, diffusion or count of equivalent paths. Where two fragments meet, a constant is per site, and is to be multiplied by both coverages. The adsorbate's atoms vibrate harmonically on a rigid slab, with imaginary modes and those under 50 cm⁻¹ raised to that, which understates the entropy of what is loosely bound.", "°C": [200, 300, 400], "forward": {"rev-vdW-DF2_zero_point_change_to_the_top_eV": -0.04, "rev-vdW-DF2_prefactor_over_the_top_at_300_°C_per_s": "7.5e+12", "log10_rate_constant_per_s": {"rev-vdW-DF2": [6.4, 7.6, 8.4], "r²SCAN+rVV10": [6.6, 7.8, 8.6], "optB88-vdW": [6.4, 7.5, 8.4], "RPBE": [6.6, 7.7, 8.5], "range": [0.2, 0.3, 0.2], "range_without_RPBE": [0.2, 0.3, 0.2]}}, "backward": {"rev-vdW-DF2_zero_point_change_to_the_top_eV": -0.03, "rev-vdW-DF2_prefactor_over_the_top_at_300_°C_per_s": "5.2e+12", "log10_rate_constant_per_s": {"rev-vdW-DF2": [4.9, 6.3, 7.3], "r²SCAN+rVV10": [4.0, 5.5, 6.6], "optB88-vdW": [4.7, 6.1, 7.1], "RPBE": [4.3, 5.8, 6.9], "range": [0.9, 0.8, 0.7], "range_without_RPBE": [0.9, 0.8, 0.7]}}}, "in_rev-vdW-DF2": {"apart": {"CC(CF3)O*": "C to 3 Ir; C to 1 Ir; O to 1 Ir", "C*": "C to 3 Ir", "CF3CO*": "O to 1 Ir; C to 1 Ir"}, "along_the_path": {"before": {"eV_against_the_top_on_the_structures_mesh": -0.6, "parting_C1–C2_Å": 1.47, "bonded": "C to 3 Ir; C to 1 Ir; O to 1 Ir"}, "top": {"eV_against_the_top_on_the_structures_mesh": 0.0, "parting_C1–C2_Å": 2.04, "bonded": "C to 3 Ir; C to 1 Ir; O to 1 Ir"}, "after": {"eV_against_the_top_on_the_structures_mesh": -0.63, "parting_C1–C2_Å": 3.05, "bonded": "C to 3 Ir; C to 2 Ir; O to 1 Ir"}}, "at_the_top": {"bonds_to_the_slab_Å": {"C1–Ir(s)": [1.93, 1.95, 2.09], "C2–Ir(s)": [2.03], "O3–Ir(s)": [2.15]}, "own_bonds_Å": {"C2–O3": 1.27, "C2–C4": 1.54, "C4–F5": 1.34, "C4–F6": 1.34, "C4–F7": 1.36}, "bader_charge_e": -0.77, "bader_charges_e": {"C1": -0.45, "C2": 0.74, "O3": -1.01, "C4": 1.81, "F5": -0.61, "F6": -0.63, "F7": -0.61}, "work_function_eV": {"clean": 5.75, "with_it": 5.97}, "d_band_centre_of_the_bonded_atoms_when_clean_eV": -2.13, "largest_move_of_a_slab_atom_Å": 0.14, "wavenumbers_cm-1": "251i 34 54 67 164 240 258 292 397 436 454 515 552 575 626 707 900 1076 1137 1178 1365", "structure_Å": "C1 0.00 0.00 1.19; C2 -1.85 -0.26 2.00; O3 -2.49 0.83 2.10; C4 -1.70 -1.07 3.30; F5 -1.42 -0.27 4.35; F6 -0.75 -2.01 3.22; F7 -2.88 -1.69 3.55; Ir(s) -1.53 -0.96 0.13; Ir(s) 1.31 -0.95 0.10; Ir(s) -0.08 1.55 0.03; Ir(s) -2.88 1.46 0.09"}}, "run_times": ["a search for a fragment's poses with the learned potential PET-MAD (103 atoms): 679 s on 16 vCPUs (AMD EPYC).", "a search for a step's saddles with the learned potential PET-MAD (103 atoms): 1,931 s on 16 vCPUs (Intel Xeon).", "rev-vdW-DF2 search for a saddle and its ends in our DFT code, with the learned potential PET-MAD choosing the steps (103 atoms): 1,964 s on 16 vCPUs (Intel Xeon).", "rev-vdW-DF2 relaxation of a slab in our DFT code (96 atoms): 58 s on 16 vCPUs (AMD EPYC).", "rev-vdW-DF2 single point on a slab in our DFT code, with a search for lower electronic states, 3 runs (96 to 103 atoms): 30 to 457 s each on 16 vCPUs (AMD EPYC).", "r²SCAN+rVV10 single point on a slab in our DFT code, with a search for lower electronic states, 2 runs (96 to 103 atoms): 206 to 255 s each on 16 vCPUs (AMD EPYC).", "optB88-vdW single point on a slab in our DFT code, with a search for lower electronic states, 2 runs (96 to 103 atoms): 52 to 78 s each on 16 vCPUs (AMD EPYC).", "RPBE single point on a slab in our DFT code, with a search for lower electronic states, 2 runs (96 to 103 atoms): 39 to 147 s each on 16 vCPUs (AMD EPYC, Intel Xeon).", "searches for saddles and their ends with a learned potential, and not DFT (103 atoms): 12 s on one shared H100.", "rev-vdW-DF2 force constants of an adsorbate by finite differences in our DFT code, 2 runs (103 atoms): 1,024 to 1,850 s each on 16 vCPUs (Intel Xeon)."]}